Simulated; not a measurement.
{"formula": "ZrFeNiSi2", "space_group": "I-4m2", "property": "plasma frequency and Fermi velocity", "method": {"name": "r²SCAN", "program": "The DFT code and BoltzTraP2 26.3.1", "known_error": "In our tests on 28 metals, its plasma frequencies missed the measured ones by 13% in the median and were mostly too high, most of all in the magnets Fe and FeSn, at 1.7 and 2.6 times the measured."}, "notes": ["BoltzTraP2 interpolated the bands from 431 irreducible k-points. The sums over the Fermi surface are at 300 K, without spin–orbit coupling, averaged over magnetic domains. The plasma frequency is Drude's, unscreened. All electrons are taken to have one mean free path λ, which isn't calculated. Correlations that make electrons heavier are left out.", "These are the figures of the magnetic order that is given, and can change much with that order.", "The remaining notes are on the crystal's structure and ground state.", "r²SCAN puts the magnetic metals Cr, Fe and Co too low in energy beside many of their compounds, so one that has been made can seem unstable, most of all where that element is among its competing phases.", "A non-collinear magnetic order, of which none was calculated, may be lower.", "r²SCAN can give a metal moments that are too large, or that the real one lacks, and can choose the wrong order."], "caution": "The crystal's structure or ground state is in some doubt; see the notes after the results.", "structure": {"cell": {"a": 3.766, "c": 9.651}, "sites": [["Zr", "2a", 0, 0, 0], ["Fe", "2c", 0, 0.5, 0.25], ["Ni", "2d", 0, 0.5, 0.75], ["Si", "4e", 0, 0, 0.3786]], "relaxed_in": "r²SCAN", "starting_structure": "a calculated one from the Alexandria database"}, "values": {"plasma_frequency_eV": 3.6, "rms_fermi_velocity_1e5_m_per_s": 3.87, "resistivity_times_mean_free_path_1e-16_ohm_m2": 15.6, "lowest_plasma_frequency_eV": 3.07, "highest_plasma_frequency_eV": 4.47, "resistivity_times_mean_free_path_along_best_axis_1e-16_ohm_m2": 10.8, "resistivity_times_mean_free_path_along_worst_axis_1e-16_ohm_m2": 20.0}, "ground_state": {"method": "r²SCAN", "program": "dft", "energy_above_hull_meV_per_atom": 25, "magnetic_order": "antiferromagnetic"}, "notes_on_the_results": {"notes": ["The plasma frequency is 3.07 eV in the ab plane and 4.47 along c, with a root mean square of 3.60. On their own k-mesh, these sums have 0.45 states per eV and atom at the Fermi level.", "The resistivity times λ is 20.0 × 10⁻¹⁶ Ω m² in the ab plane and 10.8 along c, with a harmonic mean of 15.6.", "The remaining notes are on the crystal's structure and ground state.", "In its magnetic order, a distortion strains the crystal by up to 0.2%, which is averaged out in the structure that is given."]}, "run_times": {"this_property": ["r²SCAN single point with band energies, 3 runs (10 atoms, 1,152 k-points, spin-polarised): from 48 s (bands at 163 k-points) to 59 s (bands at 431 k-points) on 16 vCPUs (AMD EPYC), summing to 2.8 min.", "BoltzTraP2, band interpolation and Boltzmann transport, 2 runs (10 atoms, 12 bands): 4 s (163 irreducible k-points) and 4 s (431 irreducible k-points) on 4 vCPUs (AMD EPYC).", "Together these used 45 vCPU-minutes."]}}